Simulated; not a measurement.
{"formula": "TiTaPt2", "space_group": "P4/mmm", "property": "a calculation that gave no result", "of": {"calculation": "magnetocrystalline anisotropy", "settings": {"functional": "r2SCAN", "self-consistent": false}}, "method": {"name": "magnetocrystalline anisotropy, for the crystal as relaxed in r²SCAN", "program": "dft"}, "caution": "The crystal's structure or ground state is in some doubt; see the notes after the results.", "structure": {"cell": {"a": 3.951, "c": 4.016}, "sites": [["Ti", "1a", 0, 0, 0], ["Ta", "1c", 0.5, 0.5, 0], ["Pt", "2e", 0, 0.5, 0.5]], "relaxed_in": "r²SCAN", "starting_structure": "a calculated one from the Alexandria database"}, "ground_state": {"method": "r²SCAN", "program": "dft", "energy_above_hull_meV_per_atom": 48, "magnetic_order": "antiferromagnetic", "kind_of_order_is_decided_in_this_method": false}, "notes_on_the_results": {"notes": ["The anisotropy is not settled, since the spins' response to spin–orbit coupling could not be solved.", "The remaining notes are on the crystal's structure and ground state.", "The magnetic order is undecided, since the lowest states are too close to rank with confidence. Only some starts reach its moments, and DFT often gives such a metal moments that the real one lacks, so this one's may not be real."]}, "run_times": {"this_calculation": ["r²SCAN single point with force-theorem magnetic anisotropy, stopped by an error (8 atoms, 432 k-points, spin-polarised): 61 s on 16 vCPUs (Intel Xeon)."]}}